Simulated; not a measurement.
{"property": "capture of carriers at a defect's level", "host": "Hf₀.₅Zr₀.₅O₂ in hafnia's polar orthorhombic form, with Hf and Zr in alternate (001) planes", "formula": "HfZrO4", "space_group": "Pc", "defect": "an interstitial N", "symbol": "N_i", "level": "(0/-1)", "series": ["Capture at the levels of N_i in Hf₀.₅Zr₀.₅O₂ in hafnia's polar orthorhombic form, with Hf and Zr in alternate (001) planes", "Capture at the (0/-1) level of N_i in Hf₀.₅Zr₀.₅O₂ in hafnia's polar orthorhombic form, with Hf and Zr in alternate (001) planes, alone and with a neighbouring defect", "Capture at the (0/-1) level of interstitials in Hf₀.₅Zr₀.₅O₂ in hafnia's polar orthorhombic form, with Hf and Zr in alternate (001) planes", "Capture at the (0/-1) level of interstitial N, in several hosts"], "method": "Every value is calculated by DFT, and not measured, in our plane-wave PAW DFT code. Each is under its method's name: the screened hybrid HSE06; DD-r²SCAN, which is r²SCAN with a share of 1/ε∞ = 0.205 of unscreened exact exchange; the middle-range hybrid HISS; or plain r²SCAN, whose gap is too narrow. The cell has 144 sites, on r²SCAN's lattice, with one mean-value k-point and smooth cutoffs centred on 510 eV (HSE06 and HISS) and 540 eV (DD-r²SCAN and r²SCAN). Each charge's start came from a search of many sites, shapes and spins in r²SCAN and HSE06. HSE06 relaxed those starts. To find two states that a downhill path joins, one charge's structure is then given the other charge and relaxed. Each method relaxed both states at those spins, and followed each along the line through the minima, with closed shells kept unpolarised. Lower electronic states were searched for at both minima's structures, and not at the other points. The points take a looser SCF tolerance than the default, which moved a test's energy by under 0.2 meV. Where the carrier leaves its orbital on the defect, the difference of the two curves is extended as a straight line. Levels have Kumagai and Oba's correction (Phys. Rev. B 89, 195205), and count from that method's own band edges. The ions beyond the cell are added, as a second vibration that a point charge displaces, to the relaxation energies, Huang–Rhys factors, light, barriers and cross-sections. Cross-sections follow Alkauskas, Yan and Van de Walle (Phys. Rev. B 90, 075202), on each method's anharmonic curves. All take HSE06's electron–phonon coupling with the bands within 26 meV of the edge, uncorrected for the cell's charge, and a point charge's Sommerfeld factor at HSE06's harmonic mean mass. That analysis is by our own code. There is no spin–orbit coupling, dispersion term, vibrational entropy or narrowing of the gap by vibrations.", "lab_check": {"result": "This kind missed most of the marks that were set before it was compared with measurements. Only its levels passed. The figures are HSE06's, mostly for Si, Ge and GaN, and no gate oxide or silicon nitride was checked.", "levels": "Passed in HSE06 and DD-r²SCAN, and missed in the other two. 55 of 57 were found, and missed by 0.13 eV on average (10% of the gap), and by up to 0.67. DD-r²SCAN's missed by 0.13, HISS's by 0.18 and r²SCAN's by 0.28. Differences within a host missed by 0.14 eV, which is 90% of their mean size, though those over 0.2 eV had the right sign in 93% of pairs. The only three in oxides (Ga₂O₃ and ZnO) were all about 0.4 eV too shallow (34 to 71% of their depth). HSE06's gaps of GaN and AlN are 8% too narrow, and the other hybrids' 5 to 16% too wide. Oxides' gaps may be further off.", "relaxation_energies": "Missed. 20 were too large by 0.17 eV on average (53% of the measured mean), as an offset and not a factor, and the other hybrids' were larger still. In GaN about 0.07 eV of that comes from how the measured ones are defined. Changes within a host were good to 28%, and those over 0.1 eV had the right sign in 96% of pairs. Ten phonon energies were 37% too low, largely as they leave out the ions beyond the cell.", "light": "Missed. All 16 energies were too low, by 0.45 eV on average (17%; DD-r²SCAN's missed by 12% and HISS's by 11%) and by up to 1.3 in ZnO, though changes over 0.2 eV within a host all had the right sign. Ten widths in GaN were within 11% on average, but their order was unreliable.", "cross_sections": "Missed badly. 30 of 44 got a value. The 16 that release under three times their relaxation energy were off by a median factor of 10, and by up to 10⁵. The other 14 were off by a median factor of about 6,000, and by up to 10¹⁰ or more, nearly all too low, as were all 7 at attractive centres.", "barriers": "Missed. The cross-sections' own had a value for only 11, which missed by 0.02 eV on average, or as much as their size. Of the 16 classical barriers on the curves, 8 were under 0.1 eV, and the rest were 0.12 to 2.3 eV. So a high barrier or a small cross-section here doesn't show that the real capture is slow."}, "known_error": "A random sample, of 69 levels of 25 defects, was repeated in HSE06 in a cell about twice as large, at one k-point. In gaps over 2 eV the levels moved by 0.3% of the gap on average, the relaxation energies by 1.5% of their mean and the barriers by 5% of theirs. In narrower gaps those were 1.3%, 7% and 27%, the last mostly in a few cases. Cross-sections typically moved under twofold, but at worst by over 10⁵ (in Ge). By the later, fuller set of those repeats, about one in nine distances between the minima, and one in seven Huang–Rhys factors, moved by 10% or more. Searching 26 crossings in all coordinates changed their barriers by about 20% of their mean, and lowered 5 by over 0.1 eV. In a small cell, VASP's HSE06 repeated 172 sums of the two relaxation energies to 0.3% of their mean in the wider gaps, and to 0.5% in the narrower. In one more it ended in another electronic state, and was 55% higher. A barrier that rests on an extended curve is rough. Searching 47 defects again, with three times the random moves, found a state that was over 0.1 eV lower at 5 of their 154 stable charges (3%), all in oxides.", "definitions": "Q is the mass-weighted distance along the straight line from the higher charge's minimum (x = 0) to the lower's (x = 1). A charge's relaxation energy is its energy at the other's structure above its own minimum. Its phonon energy is from the cell's curvature along Q about that minimum, and its Huang–Rhys factor counts the phonons in its relaxation. A barrier on the curves is the least classical energy at which the two states meet, with the carrier at its band's edge. Tunnelling or a crossing off the line can make a real activation energy far lower, and a repulsive centre's field adds to it. Marcus's is (released − λ)²/4λ, for the mean relaxation energy λ, where the two are within twofold. A capture is inverted if it releases more than the final charge's relaxation energy. Light's energies are vertical ones, between the level and that band's edge. They're given where they lie in the gap and both charges keep the carrier on the defect, and don't show that it glows. A width is at half height, for a Gaussian. It takes one vibration along the line for all those in the cell, and so is narrower than they would give wherever soft and stiff ones both take part. A cross-section is for direct capture by many phonons alone, into one final structure, and is the coefficient over √(3kT/m), with the density-of-states mass. It leaves out capture through excited or hydrogen-like states, other vibrations, Auger capture and light, so a real one can be far larger. The carrier is taken to be in its band, though many oxides trap holes by themselves. A host's atom between the sites, with an empty site beside it, has sometimes just swung aside by about 1 Å, with its bonds whole. A small v is a vacancy.", "notes_with_values_in_HSE06_unless_they_name_another_method": ["In this host HSE06 traps a hole with no defect, about 0.35 eV from its band's edge. So a defect binds one only by as much as its level is deeper than that.", "Some of these results are doubtful; see the notes after them."], "band_gap_eV": {"HSE06": 5.62, "DD-r²SCAN": 6.33, "HISS": 6.49, "r²SCAN": 4.47}, "level_above_valence_band_eV": {"HSE06": 2.67, "DD-r²SCAN": 3.07, "HISS": 3.31, "r²SCAN": 1.87}, "distance_between_the_minima_u½Å": {"HSE06": 5.37, "DD-r²SCAN": 5.3, "HISS": 5.35, "r²SCAN": 5.22}, "longest_move_of_an_atom_Å": {"HSE06": 0.68, "DD-r²SCAN": 0.66, "HISS": 0.68, "r²SCAN": 0.66}, "part_of_each_relaxation_energy_from_ions_beyond_the_cell_eV": 0.29, "states": [{"charge": 0, "net_spin_μB": 1, "structure_in_HSE06": "One N lies 0.67 Å from a 3-fold site of O, with 1 O at 1.33 Å, 1 Hf at 2.12 Å and 2 Zr at 2.12 to 2.89 Å. Of the host's other atoms, these have drawn together: O–Hf from 3.44 to 2.74 Å. Of the host's other atoms, these have drawn apart: Hf–O from 2.13 to 2.99 Å.", "relaxation_energy_eV": {"HSE06": 1.76, "DD-r²SCAN": 1.83, "HISS": 1.95, "r²SCAN": 1.53}, "phonon_energy_meV": {"HSE06": 28, "DD-r²SCAN": 28, "HISS": 29, "r²SCAN": 27}, "Huang_Rhys_factor": {"HSE06": 56.0, "DD-r²SCAN": 58.0, "HISS": 60.0, "r²SCAN": 50.0}}, {"charge": -1, "net_spin_μB": 0, "structure_in_HSE06": "One O lies between the sites, with 1 N at 1.45 Å, 3 Zr at 2.20 to 2.79 Å, 1 Hf at 2.38 Å and 7 O at 2.50 to 2.66 Å. One N lies 0.31 Å from a 3-fold site of O, with 1 O at 1.45 Å, 2 Zr at 2.08 to 2.18 Å and 1 Hf at 2.15 Å. Those two atoms are 1.45 Å apart. Only an atom's twelve nearest neighbours are counted, and others may be as near as the last.", "relaxation_energy_eV": {"HSE06": 1.67, "DD-r²SCAN": 1.72, "HISS": 1.8, "r²SCAN": 1.59}, "phonon_energy_meV": {"HSE06": 40, "DD-r²SCAN": 40, "HISS": 42, "r²SCAN": 39}, "Huang_Rhys_factor": {"HSE06": 38.0, "DD-r²SCAN": 39.0, "HISS": 40.0, "r²SCAN": 37.0}}], "electron_capture": {"reaction": "N_i(0) + e⁻ → N_i(-1)", "centre": "neutral", "energy_released_eV": {"HSE06": 2.95, "DD-r²SCAN": 3.26, "HISS": 3.19, "r²SCAN": 2.6}, "barrier_on_the_curves_eV": {"HSE06": "not found, as the level stops moving", "DD-r²SCAN": "not found, as the level stops moving", "HISS": "not found, as the level stops moving", "r²SCAN": "not found, as the level stops moving"}, "Marcus's_barrier_eV": {"HSE06": 0.22, "DD-r²SCAN": 0.31, "HISS": 0.23, "r²SCAN": 0.17}, "emitted_light_eV": {"HSE06": 1.28, "DD-r²SCAN": 1.53, "HISS": 1.39, "r²SCAN": 1.01}, "its_width_at_0_K_eV": {"HSE06": 0.39, "DD-r²SCAN": 0.39, "HISS": 0.39, "r²SCAN": 0.39}, "absorbed_light_that_frees_the_carrier_eV": {"HSE06": 4.7, "DD-r²SCAN": 5.08, "HISS": 5.14, "r²SCAN": 4.13}, "no_cross_section": "The curves give none."}, "hole_capture": {"reaction": "N_i(-1) + h⁺ → N_i(0)", "centre": "attractive", "energy_released_eV": {"HSE06": 2.67, "DD-r²SCAN": 3.07, "HISS": 3.31, "r²SCAN": 1.87}, "barrier_rests_on_an_extended_curve_in": "r²SCAN", "barrier_on_the_curves_eV": {"r²SCAN": 0.04}, "Marcus's_barrier_eV": {"HSE06": 0.13, "DD-r²SCAN": 0.24, "HISS": 0.27, "r²SCAN": 0.02}, "emitted_light_eV": {"HSE06": 0.91, "DD-r²SCAN": 1.25, "HISS": 1.36, "r²SCAN": 0.34}, "its_width_at_0_K_eV": {"HSE06": 0.53, "DD-r²SCAN": 0.54, "HISS": 0.57}, "absorbed_light_that_frees_the_carrier_eV": {"HSE06": 4.34, "DD-r²SCAN": 4.8, "HISS": 5.1, "r²SCAN": 3.45}, "doubts_on_the_cross_section": "With the coupling at N_i(-1) instead, HSE06 gives 7.5e-17 cm². An attractive centre often captures much faster through its hydrogen-like states. A value over 1.7e-14 cm² passes what s-wave scattering allows at 300 K, so it only shows that the capture is very fast.", "direct_multiphonon_cross_section_at_300_K_cm²": {"HSE06": 9.6e-16, "DD-r²SCAN": 1.8e-17, "HISS": 9.5e-18, "r²SCAN": 9.9e-14}, "its_range_among_the_hybrids_in_decades": 2.0, "in_HSE06": {"coupling_eV_per_u½Å": 0.018, "coupling_taken_at": "N_i(0)", "Sommerfeld_factor_at_300_K": 9.0, "coefficient_at_300_K_cm³_per_s": 7.1e-09, "cross_section_cm²": {"150 K": 9e-16, "450 K": 1.5e-15}, "its_activation_energy_near_300_K_eV": 0.02}}, "agreement_between_methods": {"the_level_lies": {"in the gap's lower half": "HSE06, DD-r²SCAN and r²SCAN", "in the gap's upper half": "HISS"}, "the_electron's_capture_is": {"inverted": "HSE06, DD-r²SCAN, HISS and r²SCAN"}, "the_hole's_capture_is": {"inverted": "HSE06, DD-r²SCAN, HISS and r²SCAN"}, "range_of_λ_among_the_hybrids_as_percent_of_its_mean": 9}, "atoms_in_HSE06": {"orbital_that_takes_the_carrier": "By Löwdin's projections at x = 0.5 and one k-point, which can make like atoms differ, it has 51% on N1 (mostly p) and 21% on O1 (mostly p), and 1% on the half of the atoms that is furthest from the defect.", "bonds_and_near_distances_that_change_most_Å_from_0_to_-1": ["Zr2–N1 2.889 → 2.179", "O1–Zr3 3.347 → 2.791", "O1–Hf2 2.740 → 2.382", "Zr2–O9 2.029 → 2.179", "Hf1–O1 2.992 → 2.855", "Zr1–O8 2.136 → 2.272"], "columns": "atom | place at x = 0, in Å from the defect's middle | move to x = 1, in Å | moments at x = 0 and 1, in μB | Bader charges likewise", "nearest_atoms": ["N1 | 0.00 0.00 0.00 | 0.37 -0.20 0.27 | 0.59 0.00 | -0.49 -0.96", "O1 | 0.23 -0.41 1.24 | -0.46 -0.47 0.16 | 0.20 0.00 | -0.85 -0.94", "Hf1 | -0.30 -1.45 -1.52 | 0.03 0.07 0.10 | 0.03 0.00 | 2.72 2.73", "Zr1 | -0.65 1.48 1.37 | 0.04 -0.20 -0.02 | 0.00 0.00 | 2.67 2.67", "O2 | -1.25 0.26 -2.17 | 0.05 0.05 0.07 | 0.01 0.00 | -1.36 -1.38", "O3 | -2.43 0.40 0.59 | 0.02 -0.04 -0.05 | 0.03 0.00 | -1.35 -1.36", "O4 | 1.45 -0.33 -2.13 | 0.01 0.02 0.04 | 0.03 0.00 | -1.37 -1.37", "O5 | 1.02 2.44 -0.01 | 0.01 -0.03 -0.03 | 0.02 0.00 | -1.37 -1.37", "O6 | 1.00 -2.57 -0.07 | -0.04 -0.15 0.01 | 0.00 0.00 | -1.39 -1.39", "O7 | 2.81 0.32 0.52 | 0.14 0.01 0.00 | 0.01 0.00 | -1.37 -1.37", "Zr2 | 2.15 -1.41 1.31 | -0.20 0.08 -0.05 | 0.02 0.00 | 2.72 2.69", "Zr3 | -0.59 -3.66 1.22 | -0.01 0.01 0.01 | 0.00 0.00 | 2.74 2.74", "Hf2 | -0.24 -1.33 3.78 | 0.00 0.00 -0.04 | 0.01 0.00 | 2.79 2.79", "O8 | -1.89 2.77 2.54 | 0.01 -0.03 0.00 | 0.00 0.00 | -1.39 -1.39", "O9 | 3.46 -2.37 2.54 | -0.02 0.05 -0.03 | 0.00 0.00 | -1.37 -1.39"]}, "curves_in_HSE06": {"columns": "x | Q in u½Å | the cell's energy in eV above its own minimum, of N_i(0) | of N_i(-1). Brackets mark a point that the curve leaves out, as one charge's electrons are changing their state there or before it, and a dash one that wasn't obtained.", "points": ["-0.79 | -4.22 | 2.598 | 4.526", "-0.59 | -3.19 | 1.409 | 3.230", "-0.41 | -2.20 | 0.622 | 2.333", "-0.26 | -1.42 | 0.236 | 1.850", "0.00 | 0.00 | 0.000 | 1.382", "0.17 | 0.89 | 0.062 | 1.220", "0.33 | 1.79 | 0.202 | 1.035", "0.50 | 2.68 | 0.380 | 0.764", "0.67 | 3.58 | 0.609 | 0.429", "0.83 | 4.47 | 0.947 | 0.130", "1.00 | 5.37 | 1.469 | 0.000", "1.18 | 6.34 | 2.317 | 0.208", "1.30 | 6.98 | 3.062 | 0.627", "1.43 | 7.69 | (4.041) | 1.430", "1.56 | 8.39 | – | 2.634"]}, "host_crystal": {"primitive_cell_Å": ["0.0000 5.0511 0.0000", "-0.0077 0.0000 5.0781", "5.2654 0.0000 -0.0080"], "supercell_matrix": [[-2, 1, -1], [1, -2, -1], [-1, -2, 1]], "nearest_image_Å": 12.5, "means_over_directions_in_r²SCAN": {"optical_permittivity": 4.88, "static_permittivity": 23.6, "mean_longitudinal_optical_phonon_meV": 83}, "masses_of_one_band_and_valley_in_HSE06": {"electron": {"density_of_states": 1.8, "harmonic_mean": 1.8}, "hole": {"density_of_states": 2.5, "harmonic_mean": 1.7}}}, "notes_on_the_results": {"notes_with_values_in_HSE06_unless_they_name_another_method": ["In HSE06, DD-r²SCAN, HISS and r²SCAN the level stops moving along the line before it reaches the conduction band. An excited state, which an extended curve may follow, or other motions could still take it there, so this doesn't show that electrons are captured slowly.", "In HSE06, DD-r²SCAN, HISS and r²SCAN an atom moves by over 0.6 Å, so one straight vibration describes the change only roughly."]}, "run_times": ["HSE06 relaxation and search for lower electronic states in our DFT code, 3 runs (145 atoms): 28 to 55 s each on one H100.", "HSE06 in our DFT code: both charges' relaxations, the points of both curves, and the searches for lower electronic states (145 atoms): 238 s on one H100.", "HSE06 relaxation of the perfect supercell, and band edges in the primitive cell, in our DFT code (144 atoms): 24 s on one H200.", "HSE06 electron–phonon couplings with the band edges in our DFT code (145 atoms): 174 s on one H100.", "DD-r²SCAN in our DFT code: both charges' relaxations, the points of both curves, and the searches for lower electronic states (145 atoms): 284 s on one H100.", "DD-r²SCAN relaxation of the perfect supercell, and band edges in the primitive cell, in our DFT code (144 atoms): 24 s on one H200.", "HISS in our DFT code: both charges' relaxations, the points of both curves, and the searches for lower electronic states (145 atoms): 337 s on one H100.", "HISS relaxation of the perfect supercell, and band edges in the primitive cell, in our DFT code (144 atoms): 34 s on one H200.", "r²SCAN in our DFT code: both charges' relaxations, the points of both curves, and the searches for lower electronic states (145 atoms): 1,026 s on 32 vCPUs (AMD EPYC 9755).", "r²SCAN relaxation of the perfect supercell, and band edges in the primitive cell, in our DFT code (144 atoms): 17 s on 32 vCPUs (AMD EPYC)."]}